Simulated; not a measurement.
{"formula": "Tl2PdI2Cl2", "space_group": "Pmm2", "property": "refractive index and optical absorption", "method": {"name": "r²SCAN+rVV10 by independent particles, moved to HSE06's gap, without excitons, local fields, phonons or spin–orbit coupling", "program": "dft", "known_error": "In our tests on 54 crystals with direct gaps over 1.2 eV, it missed the refractive index measured below the gap by 3% on average, while Abbe numbers were about a quarter too high, and absorption near the edge was often only half the measured."}, "notes": ["If p, d or f levels of Tl and I form a band edge, spin–orbit coupling mixes them, which can brighten a weak or forbidden transition, though not one that parity forbids, and can shrink the spread between polarisations.", "The onsets share the error of HSE06's gap. We have no test on such crystals, and in our tests on nine compounds of Pd, Pt or Ir without moments, none an oxide, fluoride or chloride, HSE06 missed the measured gap by 0.3 eV on average, either way.", "In our tests on five halides of Tl or Pb, HSE06's gap with the coupling was 0.4 to 1.0 eV narrower than the measured one.", "Coordinates of k are in the reciprocal axes of the conventional cell.", "The remaining notes are on the crystal's structure and ground state.", "With spin–orbit coupling a gap in r²SCAN+rVV10 is usually too narrow, so it needn't be nearer the real one than the gap without."], "caution": "Some of these results are doubtful; see the notes after them.", "values": {"refractive_index_at_long_wavelengths": 2.22, "electronic_permittivity": 4.93, "refractive_index_at_589_nm": 2.4, "refractive_index_at_589_nm_by_polarisation": {"along a": 2.15, "along b": 2.61, "along c": 2.43}, "birefringence_at_long_wavelengths": 0.281, "birefringence_at_589_nm": 0.464, "abbe_number": null, "onset_of_direct_absorption_at_1_per_μm_eV": 2.36, "onset_above_band_gap_eV": 0.82, "onset_of_direct_absorption_at_10_per_μm_eV": 2.95, "direct_absorption_at_589_nm_per_μm": 0.42, "efficiency_of_an_ideal_solar_cell_0.5_μm_thick_by_direct_absorption_percent": 11.6}, "structure": {"cell": {"a": 4.273, "b": 7.538, "c": 7.471}, "sites": [["Tl", "1a", 0, 0, 0], ["Tl", "1b", 0, 0.5, 0.4179], ["Pd", "1c", 0.5, 0, 0.4571], ["I", "2h", 0.5, 0.2429, 0.7015], ["Cl", "2h", 0.5, 0.2225, 0.2338]], "relaxed_in": "r²SCAN+rVV10", "starting_structure": "a calculated one from the Open Quantum Materials Database"}, "ground_state": {"method": "r²SCAN+rVV10", "program": "dft", "energy_above_hull_meV_per_atom": 60, "magnetic_order": "none"}, "notes_on_the_results": {"notes": ["Every transition is moved up by 0.79 eV, which makes the least direct gap 1.89 eV, as in HSE06. The band gap in HSE06 is 1.54 eV, and without phonons nothing is absorbed between the two.", "The transition across r²SCAN+rVV10's least direct gap, at a point near k = (0.11, 0.5, 0.5), is forbidden or nearly so: its Kane energy 2|p|²/m is under 0.01 eV. The first transition at that point whose mean Kane energy is 1 eV or more lies 2.38 eV higher.", "Direct absorption that is under 1 per μm, but can still matter in a thick piece, begins at the least direct gap of 1.89 eV.", "Some polarisation reaches 1 per μm at 2.16 eV, and each has done so by 2.70 eV. But they don't all reach it at once until 4.30 eV. By axis, it is first reached at 2.55 eV along a, 2.16 eV along b and 2.69 eV along c.", "Up to 9 eV, the mean ε₂, smoothed by 0.1 eV, has peaks of 2.4 at 3.1 eV and 7.2 at 6.0 eV.", "Light of 589 nm lies above the direct gap, so the index there is the real part of a complex one, which we haven't tested and which can change fast with the wavelength. The mean index rises by 0.1791 from 656 to 486 nm, for an Abbe number of 7.8, which doesn't count, since the crystal absorbs at or near those wavelengths.", "Sunlight (AM1.5G) offers 27.7 mA/cm² above the band gap of 1.54 eV, of which a film 500 nm thick on a mirror, with no reflection at its front, absorbs 10.4 by direct transitions. With only the radiative loss of a perfect absorber with that gap, a film's efficiency would be 11.6%. With so indirect a gap a real film also absorbs with a phonon's help, as silicon does, and could be far more efficient.", "Spin–orbit coupling, which is left out, narrows the least direct gap by 0.23 eV, and may move the onsets by as much. The absorption at 589 nm could then be much stronger.", "The remaining notes are on the crystal's structure and ground state.", "In our tests on compounds of Rh, Ir, Pd, Pt or Au with oxygen or a halogen, so narrow a gap in r²SCAN+rVV10 was typically 45 to 65% narrower than HSE06's, which may itself be too wide."]}, "run_times": {"this_property": ["HSE06 single point with band energies (7 atoms, 72 k-points, bands at 6 k-points): 46 s on 16 vCPUs (Intel Xeon).", "r²SCAN+rVV10 single point with independent-particle optics (7 atoms, 128 k-points, 93 bands, k·p interpolation between the k-points): 82 s on 4 vCPUs (Intel Xeon).", "r²SCAN+rVV10 single point with independent-particle optics (7 atoms, 128 k-points, 1 k-point for the optics, 18 empty bands): 46 s on 4 vCPUs (Intel Xeon).", "Together these used 21 vCPU-minutes."]}}